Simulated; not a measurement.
{"formula": "RbCo2CrCl8", "space_group": "R-3", "property": "refractive index and optical absorption", "method": {"name": "r²SCAN+U+rVV10 by independent particles, moved to HSE06's gap, without excitons, local fields, phonons or spin–orbit coupling", "program": "dft", "known_error": "We have no test on magnets, and in our tests on 54 other crystals with direct gaps over 1.2 eV, it missed the refractive index measured below the gap by 3% on average."}, "notes": ["In a magnet one shift for all transitions is crude, and those within an ion's own shell, which colour many such crystals, are missing.", "The onsets share the error of HSE06's gap. In our tests on 44 magnetic insulators of 3d metals, HSE06 missed the measured gap, mostly an edge of absorption, by 0.7 eV on average, and was usually too wide.", "Coordinates of k are in the reciprocal axes of the conventional cell.", "The remaining notes are on the crystal's structure and ground state.", "In our tests on five chlorides and bromides, the gap in r²SCAN with a U was up to 1.5 eV too narrow.", "r²SCAN+U+rVV10 can choose the wrong magnetic order, or give one to a crystal that really has none."], "caution": "The crystal's structure or ground state is in some doubt; see the notes after the results.", "structure": {"cell": {"a": 6.132, "c": 26.536}, "sites": [["Rb", "3a", 0, 0, 0], ["Co", "6c", 0, 0, 0.242], ["Cr", "3b", 0, 0, 0.5], ["Cl", "6c", 0, 0, 0.325], ["Cl", "18f", 0.024, 0.325, 0.5515]], "relaxed_in": "r²SCAN+U+rVV10 (U = 2.3 eV on Co and 1 eV on Cr)", "starting_structure": "a calculated one from the Alexandria database"}, "values": {"refractive_index_at_long_wavelengths": 1.87, "electronic_permittivity": 3.5, "refractive_index_at_589_nm": 1.94, "refractive_index_at_589_nm_by_polarisation": {"across c": 1.93, "along c": 1.96}, "birefringence_at_long_wavelengths": 0.017, "birefringence_at_589_nm": 0.028, "abbe_number": 14, "onset_of_direct_absorption_at_1_per_μm_eV": 3.01, "onset_above_band_gap_eV": 0.03, "onset_of_direct_absorption_at_10_per_μm_eV": 3.12, "direct_absorption_at_589_nm_per_μm": 0, "efficiency_of_an_ideal_solar_cell_0.5_μm_thick_by_direct_absorption_percent": 4.3}, "ground_state": {"method": "r²SCAN+U+rVV10", "program": "dft", "energy_above_hull_meV_per_atom": 74, "magnetic_order": "ferrimagnetic", "kind_of_order_is_decided_in_this_method": false}, "notes_on_the_results": {"notes": ["Every transition is moved up by 0.97 eV, which makes the least direct gap 3.01 eV, as in HSE06. The band gap in HSE06 is 2.97 eV, and without phonons nothing is absorbed between the two.", "The transition across r²SCAN+U+rVV10's least direct gap, at a point near k = (0.57, −0.24, 1.42), is weak: its Kane energy 2|p|²/m is 0.02 eV, as a mean over polarisations (0.01 across c and 0.02 along c). No transition at that point up to 3.0 eV higher has a mean Kane energy of 1 eV.", "Up to 10 eV, the mean ε₂, smoothed by 0.1 eV, has peaks of 0.94 at 3.2 eV, 2.3 at 5.2 eV and 2.7 at 6.6 eV.", "Sunlight (AM1.5G) offers 2.0 mA/cm² above the band gap of 2.97 eV, of which a film 500 nm thick on a mirror, with no reflection at its front, absorbs 1.8. With only the radiative loss of a perfect absorber with that gap, a film's efficiency would be 4.3%.", "The remaining notes are on the crystal's structure and ground state.", "The magnetic order is undecided, since the lowest states are too close to rank with confidence."]}, "run_times": {"this_property": ["HSE06 single point with band energies (12 atoms, 32 k-points, bands at 2 k-points, spin-polarised): 39 s on 16 vCPUs (AMD EPYC).", "r²SCAN+U+rVV10 single point with independent-particle optics (12 atoms, 196 k-points, 127 bands, k·p interpolation between the k-points, spin-polarised): 53 s on 16 vCPUs (Intel Xeon).", "r²SCAN+U+rVV10 single point with independent-particle optics (12 atoms, 196 k-points, 1 k-point for the optics, 36 empty bands, spin-polarised): 69 s on 16 vCPUs (Intel Xeon).", "Together these used 43 vCPU-minutes."]}}